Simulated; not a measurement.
{"formula": "Ni7Pd3", "space_group": "C2/m", "property": "magnetic ground state among collinear orders", "method": {"name": "r²SCAN", "program": "dft", "known_error": "On metals of V to Ni other than oxides and halides in our tests, it told rightly whether a magnet has a net moment or is an antiferromagnet in 82 of 96, made strong magnets' net moments 14% too large on average, and gave moments to 13 of 22 that have no magnetic order. Its competing phases and elements may have used one too. Put on one zero, their energies agreed within 0.13 meV per atom in nine of ten, but about one magnetic run in fifty ended in another state."}, "notes": ["The moments are spins alone, and a site's is that within a sphere whose radius is about 0.4 of its atom's shortest bond.", "A label such as Ni1 counts that element's sites, in the structure's order.", "Moments that are too large can reverse the polarisation's sign, as they do in iron.", "In our tests r²SCAN made most magnetic metals' net moments too large, a few by over half. A weak moment can be several times too large, and even a large one may not be real."], "caution": "Some of these results are doubtful; see the notes after them.", "values": {"magnetic_order": "ferromagnetic", "kind_of_order_is_decided_in_this_method": true, "net_moment_μB_per_formula_unit": 6.65, "magnetisation_T": 0.65, "site_moments_μB": {"Ni1": 0.93, "Ni2": 0.9, "Ni3": 0.92, "Ni4": 0.88, "Pd1": 0.3, "Pd2": 0.3}, "spin_polarisation_at_fermi_level_percent": -78, "list_of_orders": [{"order": "parallel spins", "energy_meV_per_magnetic_atom": 0}, {"order": "spins opposed in none of the Ni3–Ni4 pairs at 2.53 Å, none of the Ni2–Ni3 pairs at 2.54 Å, all at 2.56 Å and none of the Ni3–Ni4 pairs at 2.57 Å", "energy_meV_per_magnetic_atom": 45}, {"order": "spins opposed in none of the Ni3–Ni4 pairs at 2.53 Å, none of the Ni2–Ni3 pairs at 2.54 Å, none at 2.56 Å and half of the Ni3–Ni4 pairs at 2.57 Å", "energy_meV_per_magnetic_atom": 63}, {"order": "spins opposed in all of the Ni3–Ni4 pairs at 2.53 Å, none of the Ni2–Ni3 pairs at 2.54 Å, none at 2.56 Å and half of the Ni3–Ni4 pairs at 2.57 Å", "energy_meV_per_magnetic_atom": 83}]}, "structure": {"cell": {"a": 13.107, "b": 3.643, "c": 5.135, "beta": 101.85}, "sites": [["Ni", "2a", 0, 0, 0], ["Ni", "4i", 0.1998, 0, 0.5975], ["Ni", "4i", 0.3995, 0, 0.6951], ["Ni", "4i", 0.403, 0, 0.1975], ["Pd", "2c", 0, 0, 0.5], ["Pd", "4i", 0.1962, 0, 0.1059]], "relaxed_in": "r²SCAN", "starting_structure": "a calculated one from the Alexandria database"}, "ground_state": {"method": "r²SCAN", "program": "dft", "energy_above_hull_meV_per_atom": 47}, "notes_on_the_results": {"notes": ["By their coarse meshes of k-points, the list's energies can be several meV off.", "The polarisation is averaged over about 0.1 eV, and is negative since it favours the minority spin.", "This is the lowest state found from 37 collinear starts. The list's distances and energies, per Ni, are from rougher runs with fewer k-points, on the structure relaxed from parallel spins. With the two compared states relaxed and with the full k-points, the best other state lies 44 meV per Ni higher. The list leaves out further states, from +71 up."]}}